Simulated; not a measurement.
{"formula": "BaPuF5", "space_group": "P4/mmm", "property": "effective masses", "method": {"name": "r²SCAN without spin–orbit coupling or phonons, as the bare bands' conductivity masses, averaged over each edge's carriers at 300 K", "program": "The DFT code and BoltzTraP2 26.3.1"}, "notes": ["A carrier's mass is the harmonic mean over directions.", "The distance to the next band is the least at one k-point, among the states within 0.1 eV of the edge.", "The moments are held in their order, which a real crystal may have lost at 300 K. Another order, even of nearly the same energy, can halve or double a heavy mass.", "Values are capped at 50 mₑ. A heavier mass is only rough, and the interpolation's noise can make it far too light.", "In reality an actinide's 5f bands are much changed by spin–orbit coupling and by correlation, which are left out, so the figures for any edge that is made of them are only a rough guide.", "The remaining notes are on the crystal's structure and ground state.", "A partly filled 5f shell has several states in r²SCAN, and a calculation can end in one that is up to 0.1 eV per atom above the lowest, with another gap and another ranking of the magnetic orders.", "r²SCAN puts the filled 5f levels of plutonium too high and the empty ones too low, so the real gap may be much wider than r²SCAN's, as it was by 1.5 to 2 eV in our tests of three dioxides.", "The ground state's two gaps alone don't show whether spin–orbit coupling has inverted the bands.", "With spin–orbit coupling a gap in r²SCAN is usually too narrow, unless the bands are inverted, so it needn't be nearer the real one than the gap without.", "r²SCAN can choose the wrong magnetic order, or give one to a crystal that really has none."], "caution": "Some of these results are doubtful; see the notes after them.", "structure": {"cell": {"a": 4.012, "c": 6.556}, "sites": [["Ba", "1a", 0, 0, 0], ["Pu", "1d", 0.5, 0.5, 0.5], ["F", "1c", 0.5, 0.5, 0], ["F", "4i", 0, 0.5, 0.3024]], "relaxed_in": "r²SCAN", "starting_structure": "a calculated one from the Alexandria database"}, "values": {"electron_mass_mₑ": 38, "electron_masses_by_direction_mₑ": {"in the ab plane": "over 50", "along c": 15}, "electron_density_of_states_mass_mₑ": 17, "effective_density_of_conduction_states_at_300_K_per_cm3": 1.8e+21, "distance_to_the_next_conduction_band_of_its_spin_eV": 0.44, "hole_mass_mₑ": "over 50", "hole_masses_by_direction_mₑ": {"in the ab plane": "over 50", "along c": "over 50"}, "hole_density_of_states_mass_mₑ": 48, "effective_density_of_valence_states_at_300_K_per_cm3": 8.2e+21, "distance_to_the_next_valence_band_of_its_spin_eV": 0.0}, "ground_state": {"method": "r²SCAN", "program": "dft", "energy_above_hull_meV_per_atom": 8, "magnetic_order": "antiferromagnetic"}, "notes_on_the_results": {"notes": ["Spin–orbit coupling, which is left out, takes much of r²SCAN's gap, so the real masses may be far from these, and even several times lighter.", "Electrons: 140 mₑ in the ab plane and 15.3 along c, with a harmonic mean of 37.9. Their density-of-states mass, with all bands and valleys, is 17.2 mₑ. At the edge's own wavevector, the next band of its spin lies 0.55 eV higher. Among the states within 0.1 eV of the edge, that vertical distance falls to about 0.44 eV.", "Holes: 54 mₑ in the ab plane and 1900 along c, with a harmonic mean of 79. Their density-of-states mass, with all bands and valleys, is 47.5 mₑ. At the edge's own wavevector, the next band of its spin lies 0.06 eV lower. Among the states within 0.1 eV of the edge, that vertical distance falls to zero.", "HSE06 puts a band edge in another valley, so the masses may differ from these.", "The gap of these bands, 0.70 eV, is well under HSE06's, 3.63, so their edges may be other states than the real ones, or have other shapes.", "The magnetic cell is twice as large as the crystal's primitive cell. That folds the bands, so the next band can be the same one, brought from another wavevector.", "The remaining notes are on the crystal's structure and ground state.", "The ground state's moments on plutonium are the spins alone, without the orbital moments that spin–orbit coupling brings. The real moments on plutonium, and their order, may be quite different, or they may vanish."], "on_the_method": {"known_error": "We have no test on magnets or on bands as narrow as its electrons' and holes', whose masses depend strongly on the functional, and whose real carriers often hop as small polarons."}}, "run_times": {"this_property": ["r²SCAN single point with band energies, 4 runs (14 atoms, 192 k-points, spin-polarised): from 14 s (bands at 53 k-points) to 33 s (bands at 320 k-points) on 16 vCPUs (AMD EPYC), summing to 99 s.", "r²SCAN single point with band energies (14 atoms, 192 k-points, bands at 1 k-point, spin-polarised): 34 s on 4 vCPUs (AMD EPYC).", "BoltzTraP2, band interpolation and Boltzmann transport (14 atoms, 6 bands, 49 irreducible k-points): 4 s on 4 vCPUs (Intel Xeon).", "Together these used 29 vCPU-minutes."]}}